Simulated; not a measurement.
{"formula": "CsAg2MnCl6", "space_group": "P-1", "property": "orbital make-up of the electronic states", "method": {"name": "r²SCAN+U+rVV10 (U = 1.7 eV on Mn), with Löwdin's projections of the states", "program": "our DFT code", "known_error": "In our tests on eleven compounds of Cr to Ni, VASP's U, which acts on other orbitals than our DFT code's, gave the d states 1 to 9 points more of the valence edge, in one made the lowest empty state another band's, and moved the d states' centre up by up to 0.4 eV and the anion's p down by up to 0.6 in the five where those were compared, while another choice of orbitals often changes a share by 10 to 60% of itself."}, "notes": ["Our DFT code projects the states on free atoms' orbitals, made orthogonal by Löwdin's method, and our own script averages over energy, so counts and shares are approximate.", "A shell's centre is the mean energy of the middle 80% of its filled states, over all its element's atoms, and its marks are the means around their 10% and 90% points. Its count includes its share of the bonds, so a formally empty shell has one too.", "Energies are from the Fermi level, and states are counted down to −12 eV, or −17 for Cs 5p and Cl 3p. A shell may have gaps between its marks, so its centre is a mean and needn't be a level. Weight in a distant band can pull a mark far out, and the centre too.", "The U lowers the filled states of the shell that it acts on and raises the empty ones, so these figures depend on its size.", "Densities of states are of both spins, and are converged to about 5%, except beside narrow peaks and in dips. Those at the Fermi level are averaged over about 0.1 eV, so beside a steep edge they take in its tail.", "The empty d shell of Cs isn't projected on, though those of Ca, Sr and Ba are. So the other atoms' figures take in part of that weight, and can read up to about a fifth higher than they would beside one of those three.", "The rest of the states lies in shells that aren't named, such as most elements' outer s, or in no orbital, as between the atoms. Most metals' empty p shells aren't projected on, so their neighbours' counts and shares take in part of that weight.", "These states are calculated without spin–orbit coupling, which would split Cs 5p.", "The remaining notes are on the crystal's structure and ground state.", "r²SCAN+U+rVV10 can choose the wrong magnetic order, or give one to a crystal that really has none."], "caution": "The crystal's structure or ground state is in some doubt; see the notes after the results.", "values": {"filled_shells": {"Cs 5p": {"electrons_per_atom": 6.0, "centre_eV": -7.31, "lower_mark_eV": -7.4, "upper_mark_eV": -7.1}, "Ag 4d": {"electrons_per_atom": 9.7, "centre_eV": -2.67, "lower_mark_eV": -4.2, "upper_mark_eV": -0.9}, "Mn 3d": {"electrons_per_atom": 5.2, "centre_eV": -3.0, "lower_mark_eV": -4.3, "upper_mark_eV": -0.8}, "Cl 3p": {"electrons_per_atom": 5.6, "centre_eV": -2.72, "lower_mark_eV": -4.4, "upper_mark_eV": -0.8}}, "states_at_the_fermi_level_per_eV_per_atom": 0.39, "mean_states_per_eV_per_atom_in_ranges_from_the_fermi_level": {"−1.5 to 0 eV": 0.62, "−0.3 to 0 eV": 0.53, "0 to 0.3 eV": 0.33, "0 to 1.5 eV": 0.067}, "shares_at_the_fermi_level_percent": {"Cl 3p": 55, "Ag 4d": 42, "Mn 3d": 1, "the rest": 2}, "states_at_the_fermi_level_per_eV_per_atom_of_its_element": {"Ag 4d": 0.81, "Mn 3d": 0.033, "Cl 3p": 0.35}}, "structure": {"cell": {"a": 6.514, "b": 6.456, "c": 8.947, "alpha": 87.29, "beta": 66.58, "gamma": 62.94}, "sites": [["Cs", "1a", 0, 0, 0], ["Ag", "2i", 0.3353, 0.8211, 0.4974], ["Mn", "1g", 0, 0.5, 0.5], ["Cl", "2i", 0.1711, 0.5683, 0.6901], ["Cl", "2i", 0.1526, 0.7487, 0.3134], ["Cl", "2i", 0.4351, 0.132, 0.3363]], "relaxed_in": "r²SCAN+U+rVV10 (U = 1.7 eV on Mn)", "starting_structure": "a calculated one from the Alexandria database"}, "ground_state": {"method": "r²SCAN+U+rVV10", "program": "our DFT code", "energy_above_hull_meV_per_atom": 71, "magnetic_order": "antiferromagnetic"}, "notes_on_the_results": {"notes": ["Within 1.5 eV of the Fermi level the density of states, per eV and atom and averaged over about 0.1 eV, is highest (1.25) at −0.70 eV. It stays above half of that from −0.97 to −0.33 eV. Within 1.5 eV of the Fermi level it is lowest (0.000) at the upper end of that range.", "The remaining notes are on the crystal's structure and ground state.", "The crystal's relaxation moved far from the starting structure.", "The electrons with a U may settle in several states, and this is the lowest that a search found in this cell.", "The crystal comes out as a metal with its U, which suits insulators: a U favours moments, and an order of charges or orbitals that would open a gap can be missed."]}, "run_times": {"this_property": ["Our DFT code, r²SCAN+U+rVV10 single point with density of states (20 atoms, 120 k-points, 560-point k-mesh for the density of states, spin-polarised): 5.7 min on 16 vCPUs (Intel Xeon)."]}}